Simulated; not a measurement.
{"conductor": "Cu (fcc)", "grain_boundary": "asymmetric 43.1° boundary (3 -15 5)/(13 -9 3) (Σ37)", "series": ["Asymmetric high-angle grain boundaries in Cu (fcc)", "The asymmetric 43.1° boundary (3 -15 5)/(13 -9 3) (Σ37) in cubic conductors"], "method_of_the_energies": "Plane-wave PAW DFT in our DFT code, at 0 K, without vibrations or spin–orbit coupling. The periodic cell has 274 atoms, and two boundaries about 16 Å apart, which an inversion makes alike. r²SCAN relaxed its atoms (to 0.015 eV/Å, on a coarser mesh, and without the program's test for saddles) and its third vector. The energies are single points on a mesh of 92 k-points in the whole zone, in 2 layers along the normal, with a Gaussian smearing of 0.15 eV extrapolated to none, and with the search for lower electronic states on. Those in PBEsol and RPBE are on r²SCAN's structures, scaled evenly to each method's own bulk volume. The plane waves fade out smoothly around 450 eV in r²SCAN, 450 eV in PBEsol and 450 eV in RPBE. The boundary's energy is the excess over the perfect crystal, on the same k-points in the plane, so that much of their error cancels.", "method_of_the_resistance": "Landauer transmission at zero bias between two semi-infinite perfect crystals, from plane-wave PAW DFT in our DFT code, in r²SCAN, PBEsol and LAK (the meta-GGA of Lebeda, Aschebrock and Kümmel), all on one structure. The junction's potential comes from a slab of 410 atoms, with about 15 Å or more of each crystal, k-points that span 38 Å or more, a Gaussian smearing of 0.1 eV and no search for lower electronic states. Each crystal's potential comes from a bulk run of its own. The plane waves fade out smoothly around 450 eV in r²SCAN, 360 eV in PBEsol and 570 eV in LAK. The conductance per area, G, is averaged over the electrons' energies at 300 K, with the atoms at rest, and is summed over 52 inequivalent k-points in r²SCAN, on a fixed mesh of 10×10. With G₁ and G₂ the perfect crystals' ballistic conductances, the specific resistance is 1/G − (1/G₁ + 1/G₂)/2, a formula that takes the arriving electrons' directions to be randomised. 1 fΩ m² is 10⁻¹⁵ Ω m². The junction is one boundary of the periodic cell, cut midway to the next on each side, and not relaxed again. The program's second, refined self-consistent run was left out.", "structure_found_by": "Learned potentials only proposed the structures. 2 independent searches, and one more from their best, made 1,450 trials on the learned NEP89 and PET-MAD-XS, many with annealing, that varied the grains' slide and the boundary's number of atoms. The learned PET-MAD ranked the best. r²SCAN relaxed 5 candidates, and this is the lowest that ended soundly, as the relaxation's mesh ranked them. No larger repeat was tried, and the search kept the boundary to a layer about 10 Å thick.", "tests": "These tests began from our usual meshes, which have a single layer of k-points along the normal. We tested one randomly drawn high-angle boundary in each of nine conductors, in r²SCAN. Grains about 1.7 times as thick changed the energy by at most 3%. Outside MoSi2, they changed the resistance by 4% in Cu and by under 2% in the rest. In six, 18 Å of each crystal in place of 11, and a finer sum over k-points, each changed the resistance by under 1%. MoSi2's changed by 7% with a longer slab and by 2% with a finer sum. Searches twice as long, from other seeds, changed the energy by at most 1.9% for eight boundaries in elemental metals and eight in compounds, but two of their resistances by 5 and 9%. For one boundary each in CoAl, RhAl, IrAl, NiSi and NiSi2, 22 Å of each crystal in place of 15 changed the resistance by at most 0.4%, though a crystal's potential had strayed by up to 0.5 eV. On 15 ordered grain boundaries in 11 conductors, 25 Å of each crystal in the slab changed the resistance by at most 0.5%. As a second code, SIESTA with TBtrans repeated 21 of our smaller general boundaries and faults in PBEsol, on the same structures and by the same formula. Of those, 9 had guests, and all were drawn at random. Our DFT code's whole resistance differed from SIESTA's by a median 0.9%, and by at most 19%.", "lab_check": "This method missed its lab check. As a share of what measured polycrystals show for each boundary crossed, which is itself uncertain by up to twofold, the median resistance of three to five clean general boundaries was about 110% in Al, 30% in Cu and 30% in Ni. Against less certain measurements it was about 110% in Ag, 50% in Au and 90% in Mo. In Zn the search gave too few boundaries to compare. Earlier studies by this method missed too, as real boundaries in bulk metals resisted more than the calculated ones. These energies haven't been compared with measurements.", "geometry": {"chosen": "At random, from the boundaries with unlike planes on the two sides that fit a small periodic cell, are turned by over 15° and lie over 10° from a symmetric one, leaving out those near Σ3 to Σ11. It stands for a general boundary, but isn't a draw from a real film's.", "lower grain": {"plane": "(3 -15 5)", "along_x": "[5 0 -3]"}, "upper grain": {"plane": "(13 -9 3)", "along_x": "[3 3 -4]"}, "disorientation_deg": 43.1, "that_smallest_equivalent_rotation's_axis_from_the_boundary's_normal_deg": 90, "sigma": 37, "largest_strain_of_either_grain_in_the_plane_percent": 0.0, "r²SCAN_lattice_constants_A": [3.576, 3.576, 3.576]}, "energy_J_m2": {"r²SCAN": 1.06, "PBEsol": 1.11, "RPBE": 0.86}, "resistance": {"r²SCAN": {"specific_resistance_fOhm_m2": 0.206, "conductance_per_fOhm_m2": 0.9256, "perfect_crystal's_ballistic_conductance_per_fOhm_m2": {"lower grain": 1.13, "upper grain": 1.15}, "percent_of_channels_reflected": {"lower grain": 18.4, "upper grain": 19.7}, "percent_that_must_reflect_for_want_of_a_channel_at_the_same_wavevector_of_this_cell": {"lower grain": 3.0, "upper grain": 5.0}, "change_in_the_resistance_on_every_other_k_point_percent": 2.0}, "PBEsol": {"specific_resistance_fOhm_m2": 0.205, "conductance_per_fOhm_m2": 0.9279, "perfect_crystal's_ballistic_conductance_per_fOhm_m2": {"lower grain": 1.14, "upper grain": 1.15}, "percent_of_channels_reflected": {"lower grain": 18.4, "upper grain": 19.5}, "percent_that_must_reflect_for_want_of_a_channel_at_the_same_wavevector_of_this_cell": {"lower grain": 3.0, "upper grain": 5.0}, "change_in_the_resistance_on_every_other_k_point_percent": 1.9}, "LAK": {"specific_resistance_fOhm_m2": 0.211, "conductance_per_fOhm_m2": 0.92, "perfect_crystal's_ballistic_conductance_per_fOhm_m2": {"lower grain": 1.13, "upper grain": 1.15}, "percent_of_channels_reflected": {"lower grain": 18.8, "upper grain": 20.0}, "percent_that_must_reflect_for_want_of_a_channel_at_the_same_wavevector_of_this_cell": {"lower grain": 3.0, "upper grain": 5.0}, "change_in_the_resistance_on_every_other_k_point_percent": 1.3}}, "its_range_across_methods_as_percent_of_their_mean": 2.9, "resistivity_that_one_such_boundary_across_a_line_every_10_nm_would_add_uOhm_cm": {"r²SCAN": 2.06, "PBEsol": 2.05, "LAK": 2.11}, "resistance_over_that_of_a_wall_that_scatters_every_electron_at_random": {"r²SCAN": 0.24, "PBEsol": 0.23, "LAK": 0.24}, "another_form_of_this_boundary": {"about": "In r²SCAN, the next form, as the relaxation's mesh ranked them.", "energy_J_m2": 1.07, "specific_resistance_fOhm_m2": 0.207}, "the_boundary": {"about": "In r²SCAN, against the perfect crystal with as many atoms. An atom is disturbed if its dozen or so nearest neighbours lie, as a root mean square, over 0.25 Å from their places on either side.", "repeat's_area_A2": 102.9, "excess_volume_A3_per_A2": 0.32, "disturbed_atoms_per_nm2": 36.9, "thickness_of_their_layer_A": 4.5, "change_in_pairs_within_3.05_A_per_nm2": {"Cu–Cu": -21.4}, "shortest_distances_A": {"Cu–Cu": {"here": 2.27, "in_the_bulk": 2.53}}, "roomiest_hole's_distance_to_its_atoms_A": {"here": 2.03, "in_the_bulk": 1.79}}, "structure": {"repeat_in_the_plane_A": [[10.4247, 0.0, 0.0], [4.9058, 9.8688, 0.0]], "lower_crystal": {"fills_the_heights_below_A": 0.0, "vectors_A": [[-2.7594, 4.9344, 0.0], [-7.6652, -4.9344, 0.0], [-2.4529, 0.5716, 0.2222]], "atoms_A": [["Cu", 6.132, 9.583, -0.111]]}, "atoms_between_A": [["Cu", 9.2, 0.286, 0.114], ["Cu", 6.441, 5.221, 0.114], ["Cu", 6.747, 0.855, 0.329], ["Cu", 3.987, 5.79, 0.329], ["Cu", 11.961, 6.363, 0.552], ["Cu", 4.295, 1.429, 0.552], ["Cu", 1.837, 2.001, 0.772], ["Cu", 9.502, 6.935, 0.772], ["Cu", 7.054, 7.503, 0.995], ["Cu", 9.813, 2.568, 0.995], ["Cu", 4.599, 8.08, 1.229], ["Cu", 7.358, 3.146, 1.229], ["Cu", 12.573, 8.649, 1.45], ["Cu", 4.908, 3.714, 1.45], ["Cu", 2.459, 4.286, 1.671], ["Cu", 10.124, 9.221, 1.671], ["Cu", 7.663, 9.794, 1.877], ["Cu", 10.422, 4.86, 1.877], ["Cu", 7.974, 5.429, 2.114], ["Cu", 0.308, 0.494, 2.114], ["Cu", 5.514, 6.0, 2.333], ["Cu", 8.274, 1.065, 2.333], ["Cu", 13.506, 6.561, 2.551], ["Cu", 5.841, 1.627, 2.551], ["Cu", 3.371, 2.207, 2.764], ["Cu", 11.036, 7.142, 2.764], ["Cu", 11.343, 2.783, 2.997], ["Cu", 8.584, 7.717, 2.997], ["Cu", 8.906, 3.347, 3.209], ["Cu", 6.147, 8.282, 3.209], ["Cu", 14.094, 8.867, 3.456], ["Cu", 6.429, 3.933, 3.456], ["Cu", 4.007, 4.476, 3.694], ["Cu", 11.673, 9.411, 3.694], ["Cu", 4.27, 0.129, 3.873], ["Cu", 11.935, 5.063, 3.873], ["Cu", 1.86, 0.689, 4.112], ["Cu", 9.525, 5.623, 4.112], ["Cu", 7.04, 6.233, 4.315], ["Cu", 9.799, 1.299, 4.315], ["Cu", 4.613, 6.754, 4.587], ["Cu", 7.372, 1.82, 4.587], ["Cu", 12.594, 7.328, 4.721], ["Cu", 4.929, 2.394, 4.721], ["Cu", 10.085, 7.86, 4.991], ["Cu", 2.419, 2.926, 4.991], ["Cu", 10.478, 3.63, 5.284], ["Cu", 7.719, 8.564, 5.283], ["Cu", 5.217, 9.041, 5.352], ["Cu", 7.976, 4.107, 5.352], ["Cu", 2.991, 5.256, 5.78], ["Cu", 5.75, 0.321, 5.781], ["Cu", 13.331, 9.768, 5.901], ["Cu", 5.666, 4.834, 5.902], ["Cu", 0.826, 1.401, 6.252], ["Cu", 8.491, 6.336, 6.252], ["Cu", 3.399, 0.897, 6.351], ["Cu", 11.065, 5.831, 6.352], ["Cu", 8.97, 2.238, 6.55], ["Cu", 6.212, 7.173, 6.55], ["Cu", 11.72, 8.23, 6.719], ["Cu", 4.055, 3.296, 6.719], ["Cu", 14.015, 7.428, 6.836], ["Cu", 6.349, 2.494, 6.837], ["Cu", 9.253, 8.424, 7.38], ["Cu", 12.013, 3.489, 7.38], ["Cu", 4.963, 9.255, 7.721], ["Cu", 7.723, 4.321, 7.721], ["Cu", 6.096, 0.219, 8.111], ["Cu", 3.336, 5.154, 8.111], ["Cu", 1.858, 0.979, 8.301], ["Cu", 9.523, 5.914, 8.301], ["Cu", 5.151, 6.726, 8.567], ["Cu", 7.91, 1.791, 8.567], ["Cu", 7.064, 8.382, 8.705], ["Cu", 9.823, 3.448, 8.705], ["Cu", 3.609, 2.584, 8.827], ["Cu", 11.274, 7.518, 8.828], ["Cu", 13.175, 9.179, 8.866], ["Cu", 5.51, 4.244, 8.866], ["Cu", 3.957, 0.191, 9.3], ["Cu", 11.622, 5.125, 9.3], ["Cu", 7.315, 6.004, 9.483], ["Cu", 10.074, 1.07, 9.483], ["Cu", 5.768, 1.925, 9.799], ["Cu", 13.433, 6.86, 9.799], ["Cu", 1.46, 2.754, 9.978], ["Cu", 9.125, 7.689, 9.979], ["Cu", 4.868, 8.548, 10.162], ["Cu", 7.627, 3.614, 10.162], ["Cu", 3.349, 4.415, 10.459], ["Cu", 11.014, 9.35, 10.459], ["Cu", 1.812, 0.302, 10.642], ["Cu", 9.477, 5.236, 10.642], ["Cu", 7.941, 1.127, 10.875], ["Cu", 5.182, 6.062, 10.875], ["Cu", 11.297, 6.903, 11.16], ["Cu", 3.632, 1.969, 11.16], ["Cu", 9.762, 2.833, 11.266], ["Cu", 7.003, 7.768, 11.266], ["Cu", 5.488, 3.678, 11.51], ["Cu", 13.154, 8.612, 11.51], ["Cu", 11.618, 4.496, 11.774], ["Cu", 8.858, 9.431, 11.774], ["Cu", 7.33, 5.352, 11.957], ["Cu", 10.089, 0.418, 11.957], ["Cu", 5.793, 1.248, 12.22], ["Cu", 13.458, 6.182, 12.221], ["Cu", 9.152, 7.02, 12.428], ["Cu", 1.487, 2.086, 12.428], ["Cu", 4.874, 7.866, 12.615], ["Cu", 7.633, 2.932, 12.615], ["Cu", 3.342, 3.762, 12.886], ["Cu", 11.007, 8.697, 12.886], ["Cu", 9.473, 4.601, 13.083], ["Cu", 6.713, 9.536, 13.083], ["Cu", 7.943, 0.507, 13.306], ["Cu", 5.183, 5.441, 13.307], ["Cu", 3.642, 1.336, 13.565], ["Cu", 11.307, 6.271, 13.566], ["Cu", 9.775, 2.187, 13.739], ["Cu", 7.015, 7.121, 13.739], ["Cu", 5.488, 3.022, 13.969], ["Cu", 13.153, 7.956, 13.969], ["Cu", 11.618, 3.853, 14.215], ["Cu", 8.859, 8.787, 14.215], ["Cu", 14.994, 9.634, 14.405], ["Cu", 7.329, 4.7, 14.405], ["Cu", 5.794, 0.6, 14.655], ["Cu", 3.035, 5.534, 14.655], ["Cu", 9.163, 6.373, 14.879], ["Cu", 1.498, 1.439, 14.878], ["Cu", 4.874, 7.22, 15.07], ["Cu", 7.634, 2.285, 15.07], ["Cu", 11.005, 8.05, 15.325], ["Cu", 3.34, 3.115, 15.325], ["Cu", 6.713, 8.889, 15.534], ["Cu", 9.473, 3.955, 15.534]], "upper_crystal": {"fills_the_heights_above_A": 15.645, "vectors_A": [[2.7594, -4.9344, 0.0], [7.6652, 4.9344, 0.0], [-1.5331, -4.0961, 0.2222]], "atoms_A": [["Cu", 1.807, -0.98, 15.534]]}}, "run_times": ["r²SCAN relaxation of the bulk, in our DFT code (1 atoms): 6 s on 16 vCPUs (AMD EPYC).", "search for the boundary's low forms, on the learned potentials NEP89, PET-MAD-XS and PET-MAD, 3 runs: 2,331 to 2,451 s each on 32 vCPUs (AMD EPYC).", "r²SCAN relaxation of a form of the boundary, in our DFT code, 5 runs (270 to 274 atoms): 48 to 60 s each on one H100.", "r²SCAN single points of the grains' perfect crystals, in our DFT code, 2 runs (1 atoms): 10 to 17 s each on one H100.", "r²SCAN single point of the bicrystal, in our DFT code, 2 runs (270 to 274 atoms): 203 to 381 s each on one H100.", "PBEsol relaxation of the bulk, in our DFT code (1 atoms): 6 s on 16 vCPUs (AMD EPYC).", "single point in our DFT code, with no result as it ran out of memory: 185 s on one H100.", "PBEsol single point of the bicrystal, in our DFT code, in which at least one calculation stopped for want of memory: 3,530 s on 32 vCPUs (Intel Xeon).", "PBEsol single point of the bicrystal, in our DFT code (274 atoms): 111 s on one H100.", "PBEsol single points of the grains' perfect crystals, in our DFT code (1 atoms): 14 s on one H100.", "RPBE relaxation of the bulk, in our DFT code (1 atoms): 6 s on 16 vCPUs (AMD EPYC).", "RPBE single point of the bicrystal, in our DFT code (274 atoms): 139 s on one H100.", "RPBE single points of the grains' perfect crystals, in our DFT code (1 atoms): 18 s on one H100.", "r²SCAN transmission in our DFT code, 2 runs (407 to 410 atoms): 236 to 242 s each on one H100.", "PBEsol transmission in our DFT code (410 atoms): 207 s on one H100.", "LAK transmission in our DFT code (410 atoms): 290 s on one H100."]}